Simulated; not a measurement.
{"formula": "CoCrTe4", "space_group": "P2/m", "property": "one free layer's structure and bands, and the energy to peel it off the crystal", "method": {"name": "r²SCAN+rVV10", "program": "dft", "known_error": "Layers with moments or a Hubbard U are all but untested against measurement, and in our tests of r²SCAN+rVV10 on others its exfoliation energies lay within the wide scatter of measurements for three crystals and 35% under the one measurement for a fourth, and of gapless layers only graphene has been compared, whose work function it put 0.3 eV too low."}, "notes": ["Energies are for each Å² that the layer has in the crystal.", "The layer's values leave out spin–orbit coupling.", "The free layer keeps the order of spins that it has within the crystal, though the crystal as a whole is antiferromagnetic, and no other was tried.", "r²SCAN can give a metal moments that the real one lacks, so the layer's may be false, and so may the bands that it has with them.", "The shortest contact between the crystal's layers is Te–Te.", "The layer was relaxed with about 14 Å of vacuum between its images, keeping its symmetry, and wasn't tested for distortions or unstable vibrations. Its cell is converged to about 0.3% by its stress, with any steps made between relaxations in fixed cells.", "The space group and the ground state are the bulk crystal's, as are the sizes of the errors in the later notes, though their warnings about the method hold for the layer too.", "The remaining notes are on the crystal's structure and ground state.", "r²SCAN+rVV10 can give a metal moments that are too large, or that the real one lacks, and can choose the wrong order."], "caution": "Some of these results are doubtful; see the notes after them.", "structure": {"free_layer": {"layer_group_in_its_standard_setting": "p2/m11", "cell": {"a": 3.65, "b": 6.161, "gamma": 90.0}, "columns": ["element", "x", "y", "height_Å", "moment_within_its_sphere_μB"], "atoms": [["Co", 0.0, 0.0, 0.0, 0.32], ["Cr", 0.5, 0.5, 0.0, 2.84], ["Te", 0.0, 0.6756, -1.644, -0.09], ["Te", 0.5, 0.1492, -1.55, -0.06], ["Te", 0.5, 0.8508, 1.55, -0.06], ["Te", 0.0, 0.3244, 1.644, -0.09]], "relaxed_in": "r²SCAN+rVV10"}, "bulk_crystal": {"cell": {"a": 5.787, "b": 3.796, "c": 6.627, "beta": 89.29}, "sites": [["Co", "1a", 0, 0, 0], ["Cr", "1f", 0, 0.5, 0.5], ["Te", "2m", 0.2561, 0, 0.6784], ["Te", "2n", 0.237, 0.5, 0.1494]], "relaxed_in": "r²SCAN+rVV10", "starting_structure": "a calculated one from the Alexandria database"}}, "values": {"exfoliation_energy_meV_per_Å2": 29.1, "exfoliation_energy_meV_per_atom": 122, "exfoliation_energy_without_relaxing_the_layer_meV_per_Å2": 40.5, "layer_band_gap_eV": 0.0, "layer_states_at_fermi_level_per_eV_per_atom": 0.41, "layer_work_function_eV": 5.28, "layer_magnetic_order": "ferromagnetic", "layer_net_moment_μB_per_formula_unit": 2.84, "layer_thickness_between_outermost_nuclei_Å": 3.29, "layer_strain_when_freed_percent": {"least": -7.0, "greatest": -3.9}, "layer_spacing_in_the_crystal_Å": 5.79, "shortest_contact_between_layers_Å": 3.61}, "ground_state": {"method": "r²SCAN+rVV10", "program": "dft", "energy_above_hull_meV_per_atom": 54, "magnetic_order": "antiferromagnetic"}, "notes_on_the_results": {"notes": ["The layer's energy falls unusually far as it relaxes. That may mean that its electrons have settled in another state than the crystal's, and then its values are false."]}, "run_times": {"this_property": ["r²SCAN+rVV10 single point, 11 runs (spin-polarised): from 13 s (6 atoms, 135 k-points, cell with vacuum) to 4.0 min (12 atoms, 810 k-points) on 16 vCPUs (AMD EPYC), summing to 22 min.", "r²SCAN+rVV10 relaxation in a fixed cell, 9 runs (6 atoms, 135 k-points, spin-polarised, cell with vacuum): from 16 s to 21 s (both of those: 4 steps) on 16 vCPUs (AMD EPYC), summing to 2.8 min.", "r²SCAN+rVV10 single point with band energies (6 atoms, 135 k-points, bands at 182 k-points, spin-polarised, cell with vacuum): 27 s on 16 vCPUs (AMD EPYC).", "Together these used 6.6 vCPU-hours."]}}